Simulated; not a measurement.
{"formula": "Al2W3O12", "space_group": "Pbcn", "property": "the elastic constants, and the bulk, shear and Young's moduli", "method": {"name": "small strains, starting from the crystal as relaxed in AM05", "program": "VASP 6.6.1", "run_in": "AM05", "as_run": ["VASP strained the relaxed crystal, in AM05."], "in_general": "The cell is strained slightly along each independent direction, its atoms are relaxed, and the elastic constants are read from the stresses, in the ground state's own method and magnetic order. The moduli are Hill's means for a dense polycrystal at 0 K. They say how a perfect crystal gives at first, and nothing of when it yields or breaks. Our DFT code, VASP or ABINIT gives the forces and stresses, and our own scripts fit the constants to them. Outside our DFT code they also relax the atoms, and they correct VASP's stress for its cutoff."}, "notes": ["VASP strained the relaxed crystal, in AM05."], "structure": {"cell": {"a": 12.762, "b": 9.121, "c": 9.215}, "sites": [["Al", "8d", 0.1181, 0.2503, 0.0329], ["W", "4c", 0, 0.5256, 0.25], ["W", "8d", 0.1443, 0.107, 0.3839], ["O", "8d", 0.0228, 0.186, 0.4333], ["O", "8d", 0.0678, 0.3624, 0.8757], ["O", "8d", 0.0924, 0.413, 0.1584], ["O", "8d", 0.1385, 0.0852, 0.9124], ["O", "8d", 0.1647, 0.141, 0.196], ["O", "8d", 0.2456, 0.1853, 0.491]], "relaxed_in": "AM05", "starting_structure": "a calculated one from the Materials Project"}, "values": {"bulk_modulus_in_GPa": null, "shear_modulus_in_GPa": null, "Young's_modulus_in_GPa": null}, "notes_on_the_results": {"notes": ["Stiffness: no result. A strained cell's calculation didn't finish."]}, "run_times": {"this_calculation": ["The learned potential PET-OMat, finite-difference Hessian to precondition DFT's relaxation, 5 runs (68 atoms): 24 to 29 s each on 4 vCPUs (Intel Xeon), summing to 2.2 min.", "VASP, AM05 relaxation in a fixed cell for the elastic constants, 4 runs (68 atoms, 24 k-points): from 4.8 h (9 steps) to 6.1 h (8 steps) on 32 vCPUs (AMD EPYC), summing to 21 h.", "VASP, AM05 relaxation in a fixed cell for the elastic constants, unfinished (68 atoms, 24 k-points): 10 h on 32 vCPUs (AMD EPYC).", "Together these used 996 vCPU-hours."]}}